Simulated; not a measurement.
{"formula": "TiSnO3", "space_group": "R-3", "property": "point defect", "of": {"defect": "Sb on Sn's site"}, "method": {"name": "r²SCAN+rVV10 supercell at one k-point, searched from several starting structures in PBEsol, relaxed in VASP, given its energies by single points in our DFT code, corrected for its size, and set against HSE06's band edges", "program": "VASP 6.6.1 for the supercells' structures, with our DFT code for their energies, our DFT code for the band edges and the permittivity, and pydefect 0.10.1 for the correction", "known_error": "Twenty donors' levels were 0.15 eV from measured ones on average, but the seven deeper than 0.1 eV were 0.4 off and the worst 1.4; formation energies were 0.5 eV off for Schottky and Frenkel pairs, nearly all in halides, and a like calculation of neutral oxygen vacancies was 0.8 eV off. All those tests but the oxygen vacancies' had VASP's energies for the supercells, and not our DFT code's. The cells weren't relaxed again in our DFT code, which would usually change the energies only slightly. A capture's relaxation and emission peak are more sensitive to that."}, "notes": ["Charges from +1 to −1 were calculated, in a supercell of 60 atoms whose images lie 10.1 Å apart. There, at one mean-value k-point, away from Γ, VASP relaxed seven defect structures with PBEsol, and then, with r²SCAN+rVV10, the best at each charge that the defect held. A relaxation stops, often at its first step in the second functional, once it is predicted to gain under 4 meV more in the first or 8 meV in the second, and that gain is counted. One that runs out of steps may have up to 50 meV left. The size correction (after Kumagai and Oba) uses a static permittivity of 10 to 30 by axis.", "O₂ is taken as no richer than at 1000 K and 1 bar, and all else is at 0 K.", "No charge more positive than +1 was calculated, so this Sb was never pentavalent, and a level may be missing low in the gap. Only the nearest neighbours are listed, so longer bonds may be left out.", "The remaining notes are on the crystal's structure and ground state.", "The gap in r²SCAN+rVV10 is typically 20 to 30% too narrow, by our tests."], "caution": "Some of these results are doubtful; see the notes after them.", "values": {"host_band_gap_eV": 1.89, "stable_charges": [1, 0], "further_charges_may_be_stable": true, "transition_levels": [{"charges": "+1/0", "above_valence_band_eV": 1.37, "below_conduction_band_eV": 0.52, "kind": "electron localised at the defect"}], "formation_energy_with_fermi_level_at_valence_band_top_eV": {"+1": 0.12, "0": 1.49}, "formation_energy_with_fermi_level_in_mid_gap_eV": 1.06, "growth_for_these_energies": {"favours_the_defect": "most", "chemical_potentials_from_elements_at_0_K_eV": {"Sb": -0.02, "Sn": 0.0}, "in_equilibrium_with": ["the phases into which the crystal would decompose, in its place", "elemental Sn", "solid SnSb from the Materials Project"]}, "unpaired_electrons": {"+1": 0, "0": 1}, "capture_of_a_carrier": {"charge_before": 0, "captures": "hole", "zero_phonon_line_eV": 1.37, "relaxation_energy_eV": 0.67, "mean_phonon_energy_meV": 68, "huang_rhys_factor": 10.0, "classical_barrier_to_nonradiative_capture_eV": 0.18, "emission_peak_if_radiative_eV": 0.7, "emission_width_at_300_K_eV": 0.54}}, "structure": {"cell": {"a": 5.061, "c": 20.541}, "sites": [["Ti", "6c", 0, 0, 0.1701], ["Sn", "6c", 0, 0, 0.393], ["O", "18f", 0.0012, 0.3554, 0.5519]], "relaxed_in": "r²SCAN+rVV10", "starting_structure": "a calculated one from the Materials Project"}, "ground_state": {"method": "r²SCAN+rVV10", "program": "our DFT code", "energy_above_hull_meV_per_atom": 27, "magnetic_order": "none"}, "notes_on_the_results": {"notes": ["Aligned by the mean electrostatic potential, HSE06's valence-band top lies 0.17 eV below r²SCAN+rVV10's, and its conduction-band bottom 0.53 eV above r²SCAN+rVV10's, whose gap is 1.19 eV with the supercell's settings. These values leave out spin–orbit coupling, which hardly changes the ground state's gap. Unless it is said below, a deep level stays put while those edges move, so its depth changes by that edge's shift.", "The formation energies and levels are from single points in our DFT code with r²SCAN+rVV10, at the same k-point, on the structures that VASP relaxed: the perfect cell's and the defect's at charges of +1, 0 and −1, and also as the trapped electron distorts it. The elements' energies are our DFT code's too, as the chemical potentials are. The structures, the spins, the orbitals that decide which states count and the relaxation that follows a capture are VASP's. So are r²SCAN's own gap and band edges above, and the energy by which the perfect crystal traps a carrier, which therefore compares only roughly with the energies here.", "At the level (+1/0) the electron is localised on a pair of Ti that were 2.91 Å apart. Its energy is taken from the orbital that it fills, in the distorted cell with that orbital empty, since r²SCAN would spread it out, and moves with the conduction-band bottom from r²SCAN to HSE06. It isn't known whether the defect can turn negative, since no starting structure put a second electron into the first one's distortion.", "At a charge of +1, it has 3 O at 1.99 Å, where Sn had 3 O at 2.12 Å. At a charge of 0 the defect has the localised electron. It is shared by two Ti, which close from 2.91 to 2.74 Å and hold 40% and 37% of its orbital.", "These energies put the crystal 27 meV per atom above its competing phases of other formulas, which is within the functional's error, so it is taken as level with them, which narrows the chemical potentials' range or fixes them.", "At a charge of 0 the defect can capture a hole from the valence-band top, which frees 1.37 eV. The atoms then move, by 1.6 amu^½ Å in mass-weighted distance, and give 0.67 eV to phonons, so the emission peaks at 0.70 eV. Of that relaxation, 0.27 eV is the correction for the cell's size, mostly for the ions' polarisation beyond it. The motion and its forces are only those within the cell. By the forces that set off that motion, the phonons' mean energy is 68 meV, and so the Huang–Rhys factor is 10.0. That makes the band 0.50 eV wide at half its height in the cold, and 0.54 eV at 300 K. The two states' parabolas cross 0.18 eV up, which is the classical barrier to capture without light. Any error in HSE06's gap passes into these energies. Stiff modes rule the phonons' mean energy, so the Huang–Rhys factor is a lower bound. In our tests in GaN, this method's emission peaks were 0.15 to 0.9 eV too low.", "At a charge of −1 the extra electrons spread widely from each of the search's usual starting structures that settled in PBEsol, whose conduction band lies too low. So two distorted starting structures were relaxed again at a k-point where that band lies 0.16 eV higher. None gave a settled structure with those electrons localised in the gap. A DX centre isn't ruled out.", "By this method an electron also traps itself in the perfect crystal, by 0.37 eV, so no more than the rest of its depth binds it to the defect."]}, "run_times": {"this_property": ["Our DFT code, r²SCAN single point, 2 runs (10 atoms): 6 s (81 k-points) and 10 s (256 k-points) on 4 vCPUs (AMD EPYC).", "Our DFT code, r²SCAN single point with band energies, 3 runs (10 atoms, 81 k-points): from 8 s (bands at 33 k-points) to 10 s (bands at 69 k-points) on 4 vCPUs (AMD EPYC), summing to 26 s.", "Our DFT code, HSE06 single point with band energies (10 atoms, 108 k-points, bands at 2 k-points): 52 s on 16 vCPUs (Intel Xeon).", "Our DFT code, r²SCAN single point with band energies (10 atoms, 196 k-points, bands at 4 k-points): 5 s on 4 vCPUs (AMD EPYC 9R45).", "Our DFT code, r²SCAN DFPT Γ-point phonons, permittivity and Born charges with their ground state (10 atoms, 108 k-points, further k-points of its own for the field's response): 67 s on 4 vCPUs (Intel Xeon 6975P-C).", "pydefect, finite-size charge corrections, 16 runs: 2 to 4 s each on 4 vCPUs, summing to 37 s.", "Our DFT code, r²SCAN+rVV10 single point, 5 runs (60 atoms, 1 k-point): from 17 s to 35 s (spin-polarised) on 4 vCPUs (Intel Xeon), summing to 1.9 min.", "Our DFT code, r²SCAN+rVV10 single point with band energies, 2 runs (10 atoms, 196 k-points): 10 s (bands at 16 k-points) and 11 s (bands at 4 k-points) on 4 vCPUs (Intel Xeon).", "Its runs, timed or not, include those on the perfect crystal, and any on an element, but not those behind its hull of competing phases."]}}